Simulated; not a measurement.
{"formula": "NbRu2Zn", "space_group": "P4/mmm", "property": "plasma frequency and Fermi velocity", "method": {"name": "r²SCAN", "program": "The DFT code and BoltzTraP2 26.3.1", "known_error": "In our tests on 28 metals, its plasma frequencies missed the measured ones by 13% in the median and were mostly too high, most of all in the magnets Fe and FeSn, at 1.7 and 2.6 times the measured."}, "notes": ["BoltzTraP2 interpolated the bands from 315 irreducible k-points. The sums over the Fermi surface are at 300 K, without spin–orbit coupling. The plasma frequency is Drude's, unscreened. All electrons are taken to have one mean free path λ, which isn't calculated. Correlations that make electrons heavier are left out."], "structure": {"cell": {"a": 3.135, "c": 5.92}, "sites": [["Nb", "1a", 0, 0, 0], ["Ru", "2h", 0.5, 0.5, 0.2566], ["Zn", "1b", 0, 0, 0.5]], "relaxed_in": "r²SCAN", "starting_structure": "a calculated one from the Open Quantum Materials Database"}, "values": {"plasma_frequency_eV": 4.75, "rms_fermi_velocity_1e5_m_per_s": 5.54, "resistivity_times_mean_free_path_1e-16_ohm_m2": 12.8, "lowest_plasma_frequency_eV": 3.61, "highest_plasma_frequency_eV": 5.23, "resistivity_times_mean_free_path_along_best_axis_1e-16_ohm_m2": 10.6, "resistivity_times_mean_free_path_along_worst_axis_1e-16_ohm_m2": 21.1}, "ground_state": {"method": "r²SCAN", "program": "dft", "energy_above_hull_meV_per_atom": 0, "magnetic_order": "none"}, "notes_on_the_results": {"notes": ["The plasma frequency is 5.23 eV in the ab plane and 3.61 along c, with a root mean square of 4.75. On their own k-mesh, these sums have 0.41 states per eV and atom at the Fermi level.", "The resistivity times λ is 10.6 × 10⁻¹⁶ Ω m² in the ab plane and 21.1 along c, with a harmonic mean of 12.8."]}, "run_times": {"this_property": ["r²SCAN single point with band energies, 3 runs (4 atoms, 810 k-points): from 8 s (bands at 126 k-points) to 13 s (bands at 315 k-points) on 4 vCPUs (AMD EPYC), summing to 31 s.", "BoltzTraP2, band interpolation and Boltzmann transport, 2 runs (4 atoms, 5 bands): 6 s (126 irreducible k-points) and 10 s (315 irreducible k-points) on 4 vCPUs (AMD EPYC).", "Together these used 3.1 vCPU-minutes."]}}